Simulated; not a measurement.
{"formula": "Fe7SnN2", "space_group": "P4/mmm", "property": "Bader charges", "method": {"name": "r²SCAN, with Bader's analysis of the density", "program": "our DFT code", "known_error": "In our tests on over 100 crystals, our DFT code's and VASP's mean charges of an element differed by 0.01 e in the median, and by about 0.3 e at most, in perchlorates, where our DFT code's match a calculation with all the electrons."}, "notes": ["Sites are numbered by element in the order of the structure's list, and are given only where an element's atoms differ by 0.05 e or more.", "A Bader charge is not an oxidation state: in a salt it's usually smaller, and in an alloy it also counts how the atoms share the space.", "Our own script averages the atoms' charges, and gives any maximum of the density on a bond between two like atoms of a non-metal or metalloid to those atoms.", "Electrons between the atoms, as in an electride, count as an atom's unless the density has a maximum there.", "The values leave out spin–orbit coupling.", "The remaining notes are on the crystal's structure and ground state.", "The search of magnetic orders also led to another form, with space group P4/mmm and 11.73 Å³ per atom, which is 5 meV per atom lower.", "r²SCAN can give a metal moments that are too large, or that the real one lacks, and can choose the wrong order."], "values": {"mean_charges_e": {"Fe": 0.45, "Sn": -0.05, "N": -1.53}, "charges_of_unlike_sites_e": {"Fe1": 0.48, "Fe2": 0.49, "Fe3": 0.15, "Fe4": 0.5}, "mean_basin_volumes_Å3": {"Fe": 11.3, "Sn": 18.9, "N": 8.7}}, "structure": {"cell": {"a": 3.87, "c": 7.703}, "sites": [["Fe", "1a", 0, 0, 0], ["Fe", "1b", 0, 0, 0.5], ["Fe", "1c", 0.5, 0.5, 0], ["Fe", "4i", 0, 0.5, 0.2364], ["Sn", "1d", 0.5, 0.5, 0.5], ["N", "2g", 0, 0, 0.2478]], "relaxed_in": "r²SCAN", "starting_structure": "a calculated one, made by putting other elements into a structure from the Materials Project or the Crystallography Open Database and relaxing it with the learned potential PET-OMat"}, "ground_state": {"method": "r²SCAN", "program": "our DFT code", "energy_above_hull_meV_per_atom": 94, "magnetic_order": "ferromagnetic"}, "run_times": {"this_property": ["Our DFT code, r²SCAN single point with Bader charges (10 atoms, 810 k-points, spin-polarised): 36 s on 16 vCPUs (AMD EPYC)."]}}